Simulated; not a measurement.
{"formula": "LiPbPuBr6", "space_group": "P-31c", "property": "Bader charges", "method": {"name": "r²SCAN+U (U = 1 eV on Pu), with Bader's analysis of the density", "program": "our DFT code", "known_error": "In our tests on over 100 crystals, our DFT code's and VASP's mean charges of an element differed by 0.01 e in the median, and by about 0.3 e at most, in perchlorates, where our DFT code's match a calculation with all the electrons."}, "notes": ["A Bader charge is not an oxidation state: in a salt it's usually smaller, and in an alloy it also counts how the atoms share the space.", "Our own script averages the atoms' charges, and gives any maximum of the density on a bond between two like atoms of a non-metal or metalloid to those atoms.", "The values leave out spin–orbit coupling.", "The remaining notes are on the crystal's structure and ground state.", "Without spin–orbit coupling, the gap in r²SCAN+U of a compound of Pb, Bi or Po can be far wider than the real one, as it is in PbTe and Bi₂Te₃.", "With spin–orbit coupling a gap in r²SCAN+U is usually too narrow, so it needn't be nearer the real one than the gap without.", "r²SCAN+U can choose the wrong magnetic order, or give one to a crystal that really has none."], "caution": "The crystal's structure or ground state is in some doubt; see the notes after the results.", "values": {"mean_charges_e": {"Li": 0.92, "Pb": 1.26, "Pu": 1.96, "Br": -0.69}, "mean_basin_volumes_Å3": {"Li": 4.0, "Pb": 25.9, "Pu": 21.6, "Br": 40.1}}, "structure": {"cell": {"a": 7.19, "c": 13.174}, "sites": [["Li", "2c", "1/3", "2/3", 0.25], ["Pb", "2b", 0, 0, 0], ["Pu", "2d", "2/3", "1/3", 0.25], ["Br", "12i", 0.0132, 0.3579, 0.1292]], "relaxed_in": "r²SCAN+U (U = 1 eV on Pu)", "starting_structure": "a calculated one from the Alexandria database"}, "ground_state": {"method": "r²SCAN+U", "program": "our DFT code", "energy_above_hull_meV_per_atom": 19, "magnetic_order": "ferromagnetic", "kind_of_order_is_decided_in_this_method": false}, "notes_on_the_results": {"notes": ["The remaining notes are on the crystal's structure and ground state.", "The ground state's moments on plutonium are the spins alone, without the orbital moments that spin–orbit coupling brings. The real moments on plutonium, and their order, may be quite different, or they may vanish.", "The magnetic order is undecided, since the lowest states are too close to rank with confidence. The spins lie 7.2 Å or more apart and hardly couple, so they would be paramagnetic at all but the lowest temperatures.", "An order of the f orbitals strains the crystal by up to 0.5%, which is averaged out in the structure that is given."]}, "run_times": {"this_property": ["Our DFT code, r²SCAN+U single point with Bader charges (18 atoms, 60 k-points, spin-polarised): 45 s on 16 vCPUs (Intel Xeon)."]}}